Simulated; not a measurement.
{"formula": "KPb2MnBr8", "space_group": "P2/m", "property": "Bader charges", "method": {"name": "r²SCAN+U+rVV10 (U = 1.7 eV on Mn), with Bader's analysis of the density", "program": "our DFT code", "known_error": "In our tests on over 100 crystals, our DFT code's and VASP's mean charges of an element differed by 0.01 e in the median, and by about 0.3 e at most, in perchlorates, where our DFT code's match a calculation with all the electrons."}, "notes": ["A Bader charge is not an oxidation state: in a salt it's usually smaller, and in an alloy it also counts how the atoms share the space.", "Our own script averages the atoms' charges, and gives any maximum of the density on a bond between two like atoms of a non-metal or metalloid to those atoms.", "Electrons between the atoms, as in an electride, count as an atom's unless the density has a maximum there.", "The values leave out spin–orbit coupling.", "The remaining notes are on the crystal's structure and ground state.", "r²SCAN+U+rVV10 can choose the wrong magnetic order, or give one to a crystal that really has none."], "caution": "The crystal's structure or ground state is in some doubt; see the notes after the results.", "structure": {"cell": {"a": 6.559, "b": 8.894, "c": 6.883, "beta": 92.07}, "sites": [["K", "1a", 0, 0, 0], ["Pb", "2l", 0.5, 0.2603, 0.5], ["Mn", "1b", 0, 0.5, 0], ["Br", "2m", 0.262, 0, 0.6303], ["Br", "2n", 0.2303, 0.5, 0.6741], ["Br", "4o", 0.238, 0.2925, 0.1426]], "relaxed_in": "r²SCAN+U+rVV10 (U = 1.7 eV on Mn)", "starting_structure": "a calculated one from the Alexandria database"}, "values": {"mean_charges_e": {"K": 0.84, "Pb": 1.24, "Mn": 1.4, "Br": -0.59}, "mean_basin_volumes_Å3": {"K": 20.9, "Pb": 24.8, "Mn": 11.7, "Br": 38.9}}, "ground_state": {"method": "r²SCAN+U+rVV10", "program": "our DFT code", "energy_above_hull_meV_per_atom": 98, "magnetic_order": "antiferromagnetic", "kind_of_order_is_decided_in_this_method": false}, "notes_on_the_results": {"notes": ["The remaining notes are on the crystal's structure and ground state.", "The magnetic order is undecided, since the lowest states are too close to rank with confidence.", "The ground state's Fermi level lies about 0.5 eV below a gap of about 2.9 eV, with 2 holes between them for every 24 atoms.", "The crystal comes out as a metal with its U, which suits insulators: a U favours moments, and an order of charges or orbitals that would open a gap can be missed."]}, "run_times": {"this_property": ["Our DFT code, r²SCAN+U+rVV10 single point with Bader charges (24 atoms, 112 k-points, spin-polarised): 2.3 min on 16 vCPUs (Intel Xeon)."]}}